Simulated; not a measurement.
{"formula": "Zr2Co2Ge2C", "space_group": "C2/m", "property": "relaxed structure and formation energy", "method": {"name": "r²SCAN", "program": "dft", "known_error": "On magnetic metals in our tests, it missed measured formation enthalpies by 0.08 eV per atom and volumes by 2% on average. Its competing phases and elements may have used any of our builds. Put on one zero, their energies agreed within 0.13 meV per atom in nine of ten, but about one magnetic run in fifty ended in another state."}, "notes": ["A learned potential took the relaxation's first steps, and DFT finished it. No distortion of lower symmetry was looked for, except any that an order of spins or orbitals brings, so the crystal may be unstable against one.", "The hull is built from a list of measured and predicted phases of these elements, in the same method. Most of those were relaxed by a learned potential and then loosely by DFT, which in a few left the potential's cell as it was.", "In our tests the cohesive energies of 22 transition metals missed by 0.4 eV per atom on average, and a compound carries its elements' errors in proportion.", "The states at the Fermi level are averaged over about 0.1 eV.", "Our list of phases has no other structure of this formula, so none was compared.", "r²SCAN puts the magnetic metals Cr, Fe and Co too low in energy beside many of their compounds, so one that has been made can seem unstable, most of all where that element is among its competing phases. In our tests, the formation energies of CoSb, Co₂P, Zr₂Co, HfCo₂, FeGe, FeSi and Cr₃Si lay about 0.1 to 0.2 eV per atom above measured ones, but those of Pt's alloys with Cr or Fe (CrPt₃, FePt, FePt₃ and Fe₃Pt) lay about as far below.", "r²SCAN can give a metal moments that are too large, or that the real one lacks, and can choose the wrong order."], "values": {"formation_energy_eV_per_atom": -0.555, "energy_above_hull_meV_per_atom": 64, "cohesive_energy_eV_per_atom": 5.73, "band_gap_eV": 0.0, "states_at_fermi_level_per_eV_per_atom": 0.46, "unenhanced_sommerfeld_coefficient_mJ_per_K2_per_mol_of_atoms": 1.08, "density_g_per_cm3": 7.6, "volume_Å3_per_atom": 14.28, "magnetic_order": "ferromagnetic", "kind_of_order_is_decided_in_this_method": true, "net_moment_μB_per_formula_unit": 2.05, "dimensions_of_bonding": 3, "is_polar": false, "nearest_neighbours_Å": {"Co–C": 1.79, "Co–Ge": 2.29, "Zr–C": 2.43}, "neighbours": {"Zr": "2 C at 2.43 Å (100° apart), 5 Ge (2 at 2.84, 1 at 2.87 and 2 at 2.98 Å), 6 Co at 2.95 to 3.25 Å and 6 Zr (1 at 3.13 and 5 at 3.65 to 3.71 Å) [1 more Ge at 3.63 Å]", "Co": "1 C at 1.79 Å, 3 Ge (2 at 2.29 and 1 at 2.37 Å), 2 Co at 2.70 Å and 6 Zr at 2.95 to 3.25 Å", "Ge": "3 Co (2 at 2.29 and 1 at 2.37 Å), 1 Ge at 2.59 Å and 5 Zr (2 at 2.84, 1 at 2.87 and 2 at 2.98 Å)", "C": "2 Co at 1.79 Å (180° apart) and 4 Zr at 2.43 Å [CCo₂Zr₄ octahedron, angles 80 to 100°]"}, "lowest_mixture_of_other_formulas": [{"formula": "Zr4Co7Ge6", "space_group": "Im-3m", "share_of_atoms": 0.607, "formation_energy_eV_per_atom": -0.535, "structure_is_from": "the Materials Project"}, {"formula": "ZrC", "space_group": "Fm-3m", "share_of_atoms": 0.286, "formation_energy_eV_per_atom": -1.003, "structure_is_from": "the Materials Project"}, {"formula": "CoGe", "space_group": "Pnma", "share_of_atoms": 0.071, "formation_energy_eV_per_atom": -0.104, "structure_is_by_analogy": true}, {"formula": "Ge", "share_of_atoms": 0.036}], "energy_above_that_mixture_meV_per_atom": 64}, "structure": {"cell": {"a": 10.371, "b": 3.712, "c": 6.493, "beta": 126.88}, "sites": [["Zr", "4i", 0.4413, 0, 0.715], ["Co", "4i", 0.2, 0, 0.089], ["Ge", "4i", 0.1535, 0, 0.6843], ["C", "2a", 0, 0, 0]], "relaxed_in": "r²SCAN", "before_relaxation": {"source": "a calculated one from the Alexandria database", "space_group": "C2/m", "cell": {"a": 10.43, "b": 3.723, "c": 6.525, "beta": 126.6}, "sites": [["Zr", "4i", 0.4384, 0, 0.7128], ["Co", "4i", 0.198, 0, 0.0871], ["Ge", "4i", 0.1535, 0, 0.6834], ["C", "2a", 0, 0, 0]]}}, "notes_on_the_results": {"notes": ["The formation energy is relative to ω-Zr (lower in r²SCAN than its usual form), ferromagnetic fcc Co (lower in r²SCAN than its usual form), diamond Ge and graphite."]}, "run_times": {"relaxation_and_ground_state": ["The learned potential PET-OMat, first guess at the structure, which DFT may not use (7 atoms): 14 s on 4 vCPUs (AMD EPYC).", "r²SCAN single point, 4 runs (7 atoms): from 8 s (360 k-points, light settings) to 28 s (384 k-points, spin-polarised, light settings) on 4 vCPUs, summing to 71 s.", "r²SCAN single point, 14 runs (spin-polarised): from 7 s (14 atoms, 180 k-points, light settings) to 43 s (14 atoms, 576 k-points) on 16 vCPUs, summing to 5.2 min.", "r²SCAN relaxation, 4 runs (spin-polarised): from 13 s (7 atoms, 360 k-points, 6 steps) to 34 s (14 atoms, 180 k-points, 6 steps) on 16 vCPUs, summing to 73 s.", "r²SCAN single point (7 atoms, 360 k-points, spin-polarised, light settings): 5.2 min on 4 vCPUs (Intel Xeon).", "r²SCAN single point (14 atoms, 180 k-points, spin-polarised, light settings): 60 s on 16 vCPUs (AMD EPYC).", "r²SCAN single point with band energies (7 atoms, 1,152 k-points, bands at 596 k-points, spin-polarised): 50 s on 16 vCPUs (Intel Xeon).", "Together these used 2.6 vCPU-hours."]}}